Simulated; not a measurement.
{"formula": "GaSe2", "space_group": "P-1", "property": "effective masses", "method": {"name": "r²SCAN+rVV10 without spin–orbit coupling or phonons, as the bare bands' conductivity masses, averaged over each edge's carriers at 300 K", "program": "The DFT code and BoltzTraP2 26.3.1"}, "notes": ["A carrier's mass is the harmonic mean over directions.", "The distance to the next band is the least at one k-point, among the states within 0.1 eV of the edge.", "Coordinates of k are in the reciprocal axes of the conventional cell."], "caution": "Some of these results are doubtful; see the notes after them.", "values": {"electron_mass_mₑ": 0.31, "electron_masses_by_direction_mₑ": {"at 2° from a": 0.17, "at 33° from b": 0.38, "at 32° from the normal to the ab plane": 1.1}, "electron_mass_within_layers_mₑ": 0.26, "electron_density_of_states_mass_mₑ": 0.39, "effective_density_of_conduction_states_at_300_K_per_cm3": 6.1e+18, "conduction_bottom_at": "zone-boundary point k = (0, 0.5, 0)", "distance_to_the_next_conduction_band_eV": 0.87, "hole_mass_mₑ": 2.1, "hole_masses_by_direction_mₑ": {"at 2° from a": 1.2, "at 32° from the normal to the ac plane": 2.7, "at 32° from c": 3.7}, "hole_mass_within_layers_mₑ": 1.8, "hole_density_of_states_mass_mₑ": 4.0, "effective_density_of_valence_states_at_300_K_per_cm3": 2e+20, "valence_top_at": "near k = (0.09, 0.29, 0.02)", "distance_to_the_next_valence_band_eV": 1.09}, "structure": {"cell": {"a": 3.851, "b": 5.271, "c": 7.83, "alpha": 100.43, "beta": 96.9, "gamma": 96.34}, "sites": [["Ga", "2i", 0.2134, 0.5027, 0.3329], ["Se", "2i", 0.1622, 0.6969, 0.0879], ["Se", "2i", 0.3184, 0.779, 0.6308]], "relaxed_in": "r²SCAN+rVV10", "starting_structure": "a calculated one from the Alexandria database"}, "ground_state": {"method": "r²SCAN+rVV10", "program": "dft", "energy_above_hull_meV_per_atom": 89, "magnetic_order": "none"}, "notes_on_the_results": {"notes": ["The gap of these bands, 0.73 eV, is well under HSE06's with spin–orbit coupling, 1.34, so a light band's mass is probably too light.", "The remaining notes are on the crystal's structure and ground state.", "At its size, the gap in r²SCAN+rVV10 is typically 20 to 40% too narrow, by our tests, and can be under half the real one."], "on_the_method": {"known_error": "These bands' gap is far from HSE06's, which our tests don't cover, and a light band's mass can then be off by a factor of two or more."}}, "run_times": {"this_property": ["r²SCAN+rVV10 single point with band energies, 5 runs (6 atoms, 162 k-points): from 8 s (bands at 193 k-points) to 10 s (bands at 263 k-points) on 16 vCPUs, summing to 43 s.", "r²SCAN+rVV10 single point with band energies (6 atoms, 162 k-points, bands at 1 k-point): 12 s on 4 vCPUs (AMD EPYC).", "BoltzTraP2, band interpolation and Boltzmann transport (6 atoms, 2 bands, 692 irreducible k-points): 13 s on 4 vCPUs (AMD EPYC).", "Together these used 13 vCPU-minutes."]}}